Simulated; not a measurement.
{"formula": "HfRuPtCu", "space_group": "Pmmm", "property": "Bader charges", "method": {"name": "r²SCAN, with Bader's analysis of the density", "program": "our DFT code", "known_error": "In our tests on over 100 crystals, our DFT code's and VASP's mean charges of an element differed by 0.01 e in the median, and by about 0.3 e at most, in perchlorates, where our DFT code's match a calculation with all the electrons."}, "notes": ["A Bader charge is not an oxidation state: in a salt it's usually smaller, and in an alloy it also counts how the atoms share the space.", "Our own script averages the atoms' charges, and gives any maximum of the density on a bond between two like atoms of a non-metal or metalloid to those atoms.", "Electrons between the atoms, as in an electride, count as an atom's unless the density has a maximum there.", "The values leave out spin–orbit coupling.", "The remaining notes are on the crystal's structure and ground state.", "The magnetic orders were compared without spin–orbit coupling, which is strong on Ru, and can change which is lowest."], "caution": "The crystal's structure or ground state is in some doubt; see the notes after the results.", "values": {"mean_charges_e": {"Hf": 1.75, "Ru": -0.57, "Pt": -1.15, "Cu": -0.03}, "mean_basin_volumes_Å3": {"Hf": 11.8, "Ru": 16.8, "Pt": 19.4, "Cu": 11.8}}, "structure": {"cell": {"a": 3.682, "b": 3.946, "c": 4.12}, "sites": [["Hf", "1a", 0, 0, 0], ["Ru", "1f", 0.5, 0.5, 0], ["Pt", "1d", 0.5, 0, 0.5], ["Cu", "1g", 0, 0.5, 0.5]], "relaxed_in": "r²SCAN", "starting_structure": "a calculated one from the Alexandria database"}, "ground_state": {"method": "r²SCAN", "program": "our DFT code", "energy_above_hull_meV_per_atom": 75, "magnetic_order": "ferromagnetic"}, "notes_on_the_results": {"notes": ["The remaining notes are on the crystal's structure and ground state.", "DFT often gives a metal weak moments that the real one lacks, so this one's may not be real."]}, "run_times": {"this_property": ["Our DFT code, r²SCAN single point with Bader charges (4 atoms, 3,432 k-points, spin-polarised): 41 s on 16 vCPUs (AMD EPYC)."]}}